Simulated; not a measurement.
{"formula": "Ca2Rh4GeAs3", "space_group": "P-4m2", "property": "optical response and colour of a metal", "method": {"name": "r²SCAN", "program": "dft", "known_error": "In our tests on 21 metals, its reflectance near 633 nm missed the measured one by 4 percentage points in the median, but by 19 to 28 in copper, TiN and AuAl₂, and in an earlier test by 38 in VN."}, "notes": ["The spectrum is that of independent particles, without local fields or spin–orbit coupling. The free electrons' damping isn't calculated, but taken as 0.1 eV. The transitions between bands are smeared by 0.1 eV, and their lifetimes, which would smooth peaks and dips, are left out.", "A reflectance is a flat surface's at normal incidence, and the colour is that of its mirror reflection in daylight. They and ε are means over polarisations. The film is free-standing and has that mean ε, and the sunlight is AM1.5G. The sphere is far smaller than the wavelength, and a value for a range is a mean over photon energy.", "The lowest plasmon is taken as the first energy at which ε₁ rises through zero with an ε₂ under 2, or under 5 if that zero is sharp. The strongest peak of energy loss can lie far higher. Over 8 eV ε₁ often grazes zero, so the plasmon can be many eV wide, and another zero could have counted. Its energy hasn't been tested against measurement."], "values": {"unscreened_plasma_energy_of_free_electrons_eV": 3.74, "least_unscreened_plasma_energy_over_polarisations_eV": 2.29, "polarisation_of_plasmon_and_onset": "across c", "lowest_plasmon_eV": 17.87, "interband_onset_eV": null, "reflectance_percent": {"450 nm": 42, "550 nm": 50, "633 nm": 60, "650 nm": 61}, "permittivity_at_633_nm": {"ε1": -6.8, "ε2": 12}, "interband_ε2": {"0.5 eV": 61, "0.75 eV": 57, "1 eV": 37, "1.25 eV": 30, "1.5 eV": 21, "2 eV": 11, "3 eV": 7.0, "5 eV": 6.1}, "plasmonic_quality_−ε1/ε2_at_633_nm": 0.57, "colour_CIELAB": {"L*": 77, "a*": 4, "b*": 9, "C*": 10}, "sunlight_absorbed_by_an_opaque_piece_percent": 41, "daylight_through_a_10_nm_film_percent": 39, "width_of_hyperbolic_range_eV": 0.0, "absorption_of_a_small_sphere_in_water_um2_per_um3": {"400 to 700 nm": 26, "700 to 1350 nm": 5.8}, "mean_interband_ε2_from_800_to_2500_nm": 40}, "structure": {"cell": {"a": 4.171, "c": 10.195}, "sites": [["Ca", "2g", 0, 0.5, 0.2539], ["Rh", "1a", 0, 0, 0], ["Rh", "1b", 0.5, 0.5, 0], ["Rh", "2g", 0, 0.5, 0.6272], ["Ge", "1c", 0.5, 0.5, 0.5], ["As", "1d", 0, 0, 0.5], ["As", "2g", 0, 0.5, 0.8649]], "relaxed_in": "r²SCAN", "starting_structure": "a calculated one from the Alexandria database"}, "ground_state": {"method": "r²SCAN", "program": "dft", "energy_above_hull_meV_per_atom": 46, "magnetic_order": "none"}, "notes_on_the_results": {"notes": ["The free electrons' plasma energy is 3.74 eV (4.3 across c and 2.3 along c). The plasmon is given for light polarised across c, where the crystal conducts best. That polarisation's ε₁ first rises through zero at 3.01 eV, but with an ε₂ of 7.0 that is too damped to count as a plasmon. The lowest zero that is sharp, or has little loss, is the plasmon at 17.87 eV.", "Up to 8 eV, the mean ε₂ of the transitions between bands has local peaks of 7.9 at 3.6 eV and 7.9 at 6.1 eV. For light polarised across c, the ε₂ of the transitions between bands is already over 1 at 0.3 eV, the lowest energy that is looked at, so no onset is given. A clear window, in which it stays under 1 just above the plasmon, is looked for only where the plasmon lies under 5 eV.", "At 633 nm, by axis, ε is −3.9 + 13i across c and −13 + 9.6i along c. Depending on the polarisation, it reflects 54% across c and 74% along c, a contrast of 20 points.", "Between 0.5 and 5 eV, a small sphere of it in water absorbs with its most prominent peak at 3.08 eV, where its cross-section for each volume is 39 μm² per μm³ and ε is −1.3 + 6.7i for the polarisation that absorbs most. By 5 eV that cross-section has risen further, to 49. The sphere's plasmon needs ε₁ near −3.5 and a small ε₂.", "From 0.3 eV, the lowest energy that is looked at, to 0.76 eV, ε₁ is negative for one polarisation and positive for another, and that is the widest of several such stretches. But to count as hyperbolic it has to be larger in size than ε₂ in both, and no such range is 0.05 eV wide. Within that stretch it comes nearest at 0.44 eV, where ε is −72 + 75i across c and 17 + 104i along c."]}, "run_times": {"this_property": ["r²SCAN single point with independent-particle optics (10 atoms, 384 k-points, 192-point k-mesh for the optics, 159 bands, k·p interpolation between the k-points): 2.0 min on 4 vCPUs (AMD EPYC)."]}}